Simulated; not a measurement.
{"formula": "BaPdIn2Ge", "space_group": "I4mm", "property": "plasma frequency and Fermi velocity", "method": {"name": "r²SCAN", "program": "The DFT code and BoltzTraP2 26.3.1", "known_error": "In our tests on 28 metals, its plasma frequencies missed the measured ones by 13% in the median and were mostly too high, most of all in the magnets Fe and FeSn, at 1.7 and 2.6 times the measured."}, "notes": ["BoltzTraP2 interpolated the bands from 153 irreducible k-points. The sums over the Fermi surface are at 300 K, without spin–orbit coupling. The plasma frequency is Drude's, unscreened. All electrons are taken to have one mean free path λ, which isn't calculated. Correlations that make electrons heavier are left out."], "structure": {"cell": {"a": 4.631, "c": 11.662}, "sites": [["Ba", "2a", 0, 0, 0], ["Pd", "2a", 0, 0, 0.373], ["In", "4b", 0, 0.5, 0.2487], ["Ge", "2a", 0, 0, 0.5907]], "relaxed_in": "r²SCAN", "starting_structure": "a calculated one from the Open Quantum Materials Database"}, "values": {"plasma_frequency_eV": 4.9, "rms_fermi_velocity_1e5_m_per_s": 7.66, "resistivity_times_mean_free_path_1e-16_ohm_m2": 16.0, "lowest_plasma_frequency_eV": 4.4, "highest_plasma_frequency_eV": 5.13, "resistivity_times_mean_free_path_along_best_axis_1e-16_ohm_m2": 14.5, "resistivity_times_mean_free_path_along_worst_axis_1e-16_ohm_m2": 19.9}, "ground_state": {"method": "r²SCAN", "program": "dft", "energy_above_hull_meV_per_atom": 0, "magnetic_order": "none"}, "notes_on_the_results": {"notes": ["The plasma frequency is 5.13 eV in the ab plane and 4.40 along c, with a root mean square of 4.90. On their own k-mesh, these sums have 0.39 states per eV and atom at the Fermi level.", "The resistivity times λ is 14.5 × 10⁻¹⁶ Ω m² in the ab plane and 19.9 along c, with a harmonic mean of 16.0."]}, "run_times": {"this_property": ["r²SCAN single point with band energies, 3 runs (5 atoms, 400 k-points): from 15 s (bands at 65 k-points) to 33 s (bands at 320 k-points) on 4 vCPUs (AMD EPYC), summing to 67 s.", "BoltzTraP2, band interpolation and Boltzmann transport, 2 runs (5 atoms, 3 bands): 8 s (65 irreducible k-points) and 9 s (153 irreducible k-points) on 4 vCPUs (Intel Xeon).", "Together these used 5.6 vCPU-minutes."]}}